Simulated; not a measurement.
{"formula": "RbCoTeO6", "space_group": "P312", "property": "Bader charges", "method": {"name": "r²SCAN+U (U = 2.3 eV on Co), with Bader's analysis of the density", "program": "our DFT code", "known_error": "In our tests on over 100 crystals, our DFT code's and VASP's mean charges of an element differed by 0.01 e in the median, and by about 0.3 e at most, in perchlorates, where our DFT code's match a calculation with all the electrons."}, "notes": ["A Bader charge is not an oxidation state: in a salt it's usually smaller, and in an alloy it also counts how the atoms share the space.", "Our own script averages the atoms' charges, and gives any maximum of the density on a bond between two like atoms of a non-metal or metalloid to those atoms.", "The values leave out spin–orbit coupling.", "The remaining notes are on the crystal's structure and ground state.", "In our tests on oxides, the gap in r²SCAN with a U missed measured ones by 0.5 eV on average, and was about as often too wide as too narrow.", "r²SCAN+U can choose the wrong magnetic order, or give one to a crystal that really has none."], "caution": "The crystal's structure or ground state is in some doubt; see the notes after the results.", "values": {"mean_charges_e": {"Rb": 0.92, "Co": 1.78, "Te": 3.38, "O": -1.01}, "mean_basin_volumes_Å3": {"Rb": 27.0, "Co": 6.5, "Te": 8.8, "O": 15.1}}, "structure": {"cell": {"a": 5.035, "c": 6.378}, "sites": [["Rb", "1a", 0, 0, 0], ["Co", "1d", "1/3", "2/3", 0.5], ["Te", "1f", "2/3", "1/3", 0.5], ["O", "6l", 0.0113, 0.3947, 0.3312]], "relaxed_in": "r²SCAN+U (U = 2.3 eV on Co)", "starting_structure": "a calculated one from the Alexandria database"}, "ground_state": {"method": "r²SCAN+U", "program": "our DFT code", "energy_above_hull_meV_per_atom": 104, "magnetic_order": "ferromagnetic", "kind_of_order_is_decided_in_this_method": false}, "notes_on_the_results": {"notes": ["The basins leave out 5% of the cell, where the density is under 0.001 electrons per bohr³.", "The remaining notes are on the crystal's structure and ground state.", "The magnetic order is undecided, since the lowest states are too close to rank with confidence.", "The gap depends on the order: in r²SCAN+U and on the same k-points, another state, with opposed spins and no net moment, has a gap that is 0.06 eV wider."]}, "run_times": {"this_property": ["Our DFT code, r²SCAN+U single point with Bader charges (9 atoms, 294 k-points, spin-polarised): 63 s on 4 vCPUs (Intel Xeon)."]}}